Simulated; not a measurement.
{"formula": "Mn2PtS6", "space_group": "C2/m", "property": "relaxed structure and formation energy", "method": {"name": "r²SCAN+rVV10", "program": "dft", "known_error": "On layered crystals in our tests, it missed measured formation enthalpies by 0.08 eV per atom and volumes by 1.9% on average. Its competing phases and elements may have used any of our builds. Put on one zero, their energies agreed within 0.13 meV per atom in nine of ten, but about one magnetic run in fifty ended in another state."}, "notes": ["A learned potential took the relaxation's first steps, and DFT finished it. No distortion of lower symmetry was looked for, except any that an order of spins or orbitals brings, so the crystal may be unstable against one.", "The values with spin–orbit coupling rest on a further run, with no atom moved and the spins started along c. All the others leave it out.", "The hull is built from a list of measured and predicted phases of these elements, in the same method. Most of those were relaxed by a learned potential and then loosely by DFT, which in a few left the potential's cell as it was.", "In our tests the cohesive energies of 22 transition metals missed by 0.4 eV per atom on average, and a compound carries its elements' errors in proportion.", "A label such as S1 counts that element's sites, in the structure's order.", "Our list of phases has no other structure of this formula, so none was compared.", "Its gap is called direct or indirect in the zone of the magnetic cell, which is twice as large as the crystal's primitive cell and folds its bands.", "Without a U, the gap in r²SCAN+rVV10 of a compound with moments on an open d shell can be several times too narrow.", "r²SCAN+rVV10 can choose the wrong magnetic order, or give one to a crystal that really has none."], "structure": {"cell": {"a": 15.04, "b": 3.42, "c": 6.907, "beta": 104.62}, "sites": [["Mn", "4i", 0.3313, 0, 0.6645], ["Pt", "2a", 0, 0, 0], ["S", "4i", 0.1639, 0, 0.0993], ["S", "4i", 0.1709, 0, 0.5698], ["S", "4i", 0.4925, 0, 0.7578]], "relaxed_in": "r²SCAN+rVV10", "before_relaxation": {"source": "a calculated one from the Alexandria database", "space_group": "C2/m", "cell": {"a": 16.016, "b": 3.444, "c": 7.448, "beta": 109.97}, "sites": [["Mn", "4i", 0.3305, 0, 0.6635], ["Pt", "2a", 0, 0, 0], ["S", "4i", 0.1598, 0, 0.1136], ["S", "4i", 0.1757, 0, 0.5565], ["S", "4i", 0.4868, 0, 0.7692]]}}, "values": {"formation_energy_eV_per_atom": -0.661, "energy_above_hull_meV_per_atom": 20, "cohesive_energy_eV_per_atom": 4.16, "band_gap_eV": 0.79, "gap_is_direct": false, "least_direct_gap_eV": 0.91, "density_g_per_cm3": 4.8, "volume_Å3_per_atom": 19.1, "magnetic_order": "antiferromagnetic", "kind_of_order_is_decided_in_this_method": true, "net_moment_μB_per_formula_unit": 0.0, "formation_energy_with_spin_orbit_eV_per_atom": -0.663, "band_gap_with_spin_orbit_eV": 0.78, "dimensions_of_bonding": 2, "is_polar": false, "nearest_neighbours_Å": {"Mn–S": 2.34, "Pt–S": 2.37}, "neighbours": {"Mn": "6 S (1 at 2.34 and 5 at 2.35 Å) [MnS₆ octahedron, angles 87 to 93°]", "Pt": "6 S (4 at 2.37 and 2 at 2.39 Å) [PtS₆ octahedron, angles 86 to 94°]", "S1": "2 Mn at 2.35 Å and 1 Pt at 2.39 Å", "S2": "3 Mn (1 at 2.34 and 2 at 2.35 Å)", "S3": "1 Mn at 2.35 Å and 2 Pt at 2.37 Å"}, "shortest_distances_of_other_pairs_Å": {"Mn–Mn": 3.36, "Pt–Pt": 3.42, "Mn–Pt": 3.43}, "lowest_mixture_of_other_formulas": [{"formula": "MnS2", "space_group": "P-3m1", "share_of_atoms": 0.667, "formation_energy_eV_per_atom": -0.8, "structure_is_by_analogy": true}, {"formula": "PtS2", "space_group": "P-3m1", "share_of_atoms": 0.333, "formation_energy_eV_per_atom": -0.444, "structure_is_from": "the Materials Project"}], "energy_above_that_mixture_meV_per_atom": 20}, "notes_on_the_results": {"notes": ["Through its 6 S, Mn shares edges with 4 Mn and 2 Pt. Through its 6 S, Pt shares edges with 4 Mn and 2 Pt.", "The strongest bonds, judged by their lengths, form layers, and the shortest contact between those is S–S at 3.62 Å.", "The formation energy is relative to antiferromagnetic δ-Mn (lower in r²SCAN+rVV10 than its usual form), fcc Pt and orthorhombic S₈."]}, "run_times": {"relaxation_and_ground_state": ["The learned potential PET-OMat, first guess at the structure, which DFT may not use (9 atoms): 8 s on 4 vCPUs (AMD EPYC).", "r²SCAN+rVV10 single point, 4 runs (9 atoms, spin-polarised): from 10 s (80 k-points, light settings) to 15 s (60 k-points) on 4 vCPUs (AMD EPYC), summing to 50 s.", "r²SCAN+rVV10 single point, 17 runs (spin-polarised): from 6 s (18 atoms, 40 k-points, light settings) to 16 s (9 atoms, 288 k-points) on 16 vCPUs, summing to 2.6 min.", "r²SCAN+rVV10 relaxation, 5 runs (spin-polarised): from 10 s (9 atoms, 120 k-points, 3 steps) to 20 s (18 atoms, 144 k-points, 4 steps) on 16 vCPUs (AMD EPYC), summing to 78 s.", "r²SCAN+rVV10 single point with band energies, 4 runs (18 atoms, spin-polarised): from 10 s (48 k-points, bands at 13 k-points) to 31 s (144 k-points, bands at 131 k-points) on 16 vCPUs (AMD EPYC), summing to 80 s.", "r²SCAN+rVV10+SOC single point with band energies (18 atoms, 48 k-points, bands at 13 k-points): 2.5 min on 16 vCPUs (AMD EPYC).", "Together these used 2.1 vCPU-hours."]}}